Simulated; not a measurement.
{"property": "hyperfine couplings of a paramagnetic defect, as ESR and ENDOR would see them", "host": "α-Al₂O₃", "formula": "Al2O3", "defect": "F on a site of O next to F on a site of O", "symbol": "F_O–F_O", "charge": -1, "spin_S": "1/2", "method": "Every coupling is calculated by DFT, and not measured, in the plane-wave PAW program VASP 6.6.1 (a patched build), with the tensors as in Szász, Hornos, Marsman and Gali (Phys. Rev. B 88, 075202). Each is under its method's name: the screened hybrid HSE06; DD-PBE0, an unscreened hybrid with a share of 1/ε∞ = 0.322 of exact exchange (with ε∞ from r²SCAN in our DFT code); the meta-GGA r²SCAN; or the GGA PBEsol. With less exact exchange a trapped carrier tends to spread further. The cell has 190 sites, on r²SCAN's lattice from our DFT code, with the Γ point alone, a cutoff of 400 eV and the PAW files Al_GW, F and O. The starting structure and the spin came from an earlier search over sites, shapes and spins, in r²SCAN and HSE06 in our DFT code. HSE06 relaxed it at that spin, aiming at forces under 0.05 eV/Å. Each method was then made self-consistent at that one structure and spin, from HSE06's orbitals. The contact term includes VASP's perturbative term for the core's polarisation at F and O, which VASP finds with a GGA's potential in every method. It leaves out the frozen core's polarisation at Al. The calculation is scalar-relativistic, with no spin–orbit coupling, and so has no g shift and no orbital term. It has no vibrations either. Nuclear spins, moments and abundances are from EasySpin's table, after Stone (IAEA INDC(NDS)-0658 and 0650).", "lab_check": "For nuclei other than transition-metal guests' own, the method passed its check against 73 measured couplings of 45 centres: HSE06's median error in a coupling's size was 7%, with 65 within 30%. DD-PBE0's was 7%, r²SCAN's 10% and PBEsol's 19%. HSE06's median error in 16 measured quadrupole couplings' sizes was 8%, and 58 of 71 centres had the point group of their source's model. Signs weren't checked, and many of the measured values were read from abstracts or from others' tables. Another 8 measured centres have no finished calculation.", "known_error": "In tests in HSE06 on a few centres, the largest coupling of the atom with the most spin changed by up to 7% in a cell twice as large (5 centres, in SiC, AlN, Si₃N₄ and HfO₂), by up to 3% with a higher cutoff and finer grids (9 centres), and by under 1% when relaxed further (10). In the first two of those tests, weaker couplings changed by up to 11% and 6%. All of those were at the Γ point. For five more centres in smaller cells of InGaZnO₄, In₂O₃ and ZnO, three of them at a mean-value point, the higher cutoff and finer grids changed none by over 4%. In narrower gaps the spin reaches further, and the errors are larger: for Se⁺ in Si, in PBEsol, 512 sites on a mesh changed the nearest Si's coupling by about 20%, and a weaker one by over a factor of two. Each PAW file was tested on a few small radicals or free ions, against all-electron X2C in PySCF in the same functional, with the coupling's operator by our own code. Each isotope below has VASP's error in a for the worst test with s-like spin, and for the worst with pure p or d spin, whose a comes from polarisation alone, where there was such a test. Those errors are percentages of the all-electron HSE06 value, and a positive one lies on the side away from zero. With p or d spin, much of r²SCAN's and PBEsol's difference from HSE06 in a is this error in the core's treatment, so b and the atoms' spins compare the functionals more fairly. The field gradients weren't tested in that way. Quadrupole couplings of B, Zn, Ga, Ge and In may be somewhat off. Searching 61 defects again, with three times the random moves, found a lower state at 7 of their 183 stable charges (4%).", "definitions": "Couplings are for H = S·A·I, with the state's whole spin S, and include the sign of the isotope's magnetic moment. The isotropic part a is the contact term. The axial part b is half of the dipolar principal value of largest size, so an axial tensor has a + 2b along its axis and a − b across it. At g = 2, 28.0 MHz splits a line by 1 mT. Vzz is the electric field gradient's principal value of largest size, and η is |Vxx − Vyy|/|Vzz|. In the methods other than HSE06, b and Vzz are from the principal values whose axes lie nearest to HSE06's. An atom's spin is the net spin, in electrons, of all the space that is nearer to it than to any other atom, so a vacancy's is shared among its neighbours. The parts by angular momentum are those within its PAW sphere, which misses much of a diffuse orbital and can take in some of a neighbour's. Places are in Å from the defect's middle. They and the axes are in the Cartesian frame of the primitive cell below. A small v is a vacancy.", "notes": ["In the search this charge was never the lowest, at any Fermi level in the gap, so it would be seen only out of equilibrium, as after light or irradiation.", "The quadrupole coupling of Al may be somewhat too small, through its PAW file."], "structure_in_HSE06": {"in_words": "One F lies between the sites, with 4 Al at 1.89 to 2.45 Å, 1 F at 2.06 Å and 2 O at 2.24 to 2.37 Å. One F lies 0.71 Å from a 4-fold site of O, with 3 Al at 1.83 to 2.11 Å, 1 F at 2.06 Å and 1 O at 2.29 Å. A 4-fold site of O is empty, 1.61 Å from the F and 3.42 Å from the F. Those two atoms are 2.06 Å apart. Of the host's other atoms, these have drawn together: Al–Al from 3.50 to 2.67 Å and Al–Al from 3.22 to 2.61 Å. Of the host's other atoms, these have drawn apart: Al–O from 1.97 to 2.91 Å.", "atoms_as_element_x_y_z_spin": ["F -0.15 0.44 -0.05 0.05", "F 1.17 -0.32 1.34 0.00", "Al -0.39 -1.10 -1.11 0.24", "Al 2.38 -0.14 -0.02 0.00", "Al -2.41 -0.11 -2.55 0.01", "Al -0.06 1.26 -2.18 0.19", "Al -0.17 1.28 1.68 0.00", "Al -0.09 -1.61 2.19 0.00", "Al -2.52 -0.19 0.09 0.21", "O -1.90 1.41 0.96 0.01", "O 1.56 -1.68 3.14 0.00", "O 1.67 1.18 -1.36 0.02", "O 1.37 1.30 3.09 0.00", "O 3.26 -1.53 0.86 0.00", "O -3.21 1.15 -1.28 0.02", "O 0.68 -2.79 1.00 0.00", "O 3.04 1.37 0.86 0.00", "O 0.83 2.62 0.89 0.00", "O -0.79 -0.01 2.99 0.00"]}, "spin_on_all_atoms_by_element": {"HSE06": {"Al": 0.66, "F": 0.05, "O": 0.29}, "DD-PBE0": {"Al": 0.66, "F": 0.05, "O": 0.28}, "r²SCAN": {"Al": 0.66, "F": 0.05, "O": 0.29}, "PBEsol": {"Al": 0.65, "F": 0.05, "O": 0.3}}, "isotopes": {"¹⁹F": {"I": "1/2", "γ/2π_MHz/T": 40.078, "natural_abundance_percent": 100.0, "tests_on_radicals": {"with s-like spin": {"all_electron_a_in_HSE06_MHz": 999, "VASP's_error_percent": {"HSE06": -1, "r²SCAN": 7, "PBEsol": 0}}, "with pure p spin": {"all_electron_a_in_HSE06_MHz": 153, "VASP's_error_percent": {"HSE06": 32, "r²SCAN": 205, "PBEsol": 59}}, "VASP's_error_in_b_in_HSE06_percent": 1}}, "²⁷Al": {"I": "5/2", "γ/2π_MHz/T": 11.103, "Q_barn": 0.1466, "natural_abundance_percent": 100.0, "tests_on_radicals": {"with s-like spin": {"all_electron_a_in_HSE06_MHz": 640, "VASP's_error_percent": {"HSE06": -1, "r²SCAN": -5, "PBEsol": 0}}, "with pure p spin": {"all_electron_a_in_HSE06_MHz": -118, "VASP's_error_percent": {"HSE06": 4, "r²SCAN": 11, "PBEsol": -4}}, "VASP's_error_in_b_in_HSE06_percent": 0}}, "¹⁷O": {"I": "5/2", "γ/2π_MHz/T": -5.774, "Q_barn": -0.0256, "natural_abundance_percent": 0.038, "tests_on_radicals": {"with s-like spin": {"all_electron_a_in_HSE06_MHz": -275, "VASP's_error_percent": {"HSE06": 3, "r²SCAN": 15, "PBEsol": 6}}, "with pure p spin": {"all_electron_a_in_HSE06_MHz": -58.8, "VASP's_error_percent": {"HSE06": 5, "r²SCAN": 69, "PBEsol": 19}}, "VASP's_error_in_b_in_HSE06_percent": 2}}}, "about_the_shells": "No symmetry was imposed on the runs. The approximate point group has those of the crystal's operations that keep the nearby atoms within 0.07 Å (0.2 Å in a flexible network, if its bonds match), and the main spins and their couplings within 15%, in HSE06 or on a mesh if one was run. Spins and tensors are averaged over it, since the supercell and its k-point often have less symmetry than the defect. Where they split like nuclei by more than that, the group found is too low. A shell is the nuclei of one element that lie about as far from the defect's middle and whose principal values match within about 5% of the largest, by symmetry or by chance. Its values are their mean, and its place, neighbours and axis are those of one of them. Only the defect's own atoms, those with the most spin and the most strongly coupled are given, and none that lies nearly as close to the defect's image in the next cell. The values are for one frozen structure, whose spin can be gathered on fewer atoms than ESR finds. A real centre that hops or tunnels between like distortions shows their average, and one on another of the host's sites may differ.", "approximate_point_group": "C1", "shells": [{"nucleus": "¹⁹F", "count": 1, "role": "the defect's own", "place_Å": "-0.15 0.44 -0.05", "from_the_nearest_atom_with_the_most_spin_Å": 1.89, "neighbours": "2 Al at 1.89 to 1.93 Å and 1 F at 2.06 Å", "spin_on_each_atom": {"HSE06": 0.05, "DD-PBE0": 0.051, "r²SCAN": 0.05, "PBEsol": 0.049}, "spin_in_its_sphere_in_HSE06": {"s": 0.001, "p": 0.02}, "isotropic_a_MHz": {"HSE06": 72.3, "DD-PBE0": 80.6, "r²SCAN": 120, "PBEsol": 25.4}, "core's_part_of_a_in_HSE06_MHz": -34.3, "axial_b_MHz": {"HSE06": 47.4, "DD-PBE0": 47.3, "r²SCAN": 45.7, "PBEsol": 49.0}, "principal_values_in_HSE06_MHz": [167, 36.8, 12.9], "axis_of_b_in_HSE06": "0.72 0.42 -0.55"}, {"nucleus": "¹⁹F", "count": 1, "role": "the defect's own", "place_Å": "1.17 -0.32 1.34", "from_the_nearest_atom_with_the_most_spin_Å": 3.01, "neighbours": "3 Al at 1.83 to 2.11 Å and 1 F at 2.06 Å", "spin_on_each_atom": {"HSE06": 0.0, "DD-PBE0": 0.0, "r²SCAN": 0.0, "PBEsol": 0.0}, "isotropic_a_MHz": {"HSE06": -1.58, "DD-PBE0": -1.57, "r²SCAN": -1.49, "PBEsol": -2.12}, "core's_part_of_a_in_HSE06_MHz": -0.04, "axial_b_MHz": {"HSE06": 0.93, "DD-PBE0": 0.95, "r²SCAN": 0.92, "PBEsol": 0.8}, "principal_values_in_HSE06_MHz": [-3.34, -1.7, 0.28]}, {"nucleus": "²⁷Al", "count": 1, "place_Å": "-0.06 1.26 -2.18", "from_the_nearest_atom_with_the_most_spin_Å": 2.61, "neighbours": "5 O at 1.89 to 2.07 Å", "spin_on_each_atom": {"HSE06": 0.186, "DD-PBE0": 0.189, "r²SCAN": 0.188, "PBEsol": 0.173}, "spin_in_its_sphere_in_HSE06": {"s": 0.062, "p": 0.045, "d": 0.009}, "isotropic_a_MHz": {"HSE06": 594, "DD-PBE0": 596, "r²SCAN": 580, "PBEsol": 578}, "axial_b_MHz": {"HSE06": 19.4, "DD-PBE0": 19.9, "r²SCAN": 19.9, "PBEsol": 17.0}, "principal_values_in_HSE06_MHz": [632, 574, 574], "axis_of_b_in_HSE06": "0.21 0.93 -0.29", "quadrupole_coupling_eQVzz/h_MHz": {"HSE06": -8.4, "DD-PBE0": -8.61, "r²SCAN": -8.5, "PBEsol": -7.41}, "η_in_HSE06": 0.49}, {"nucleus": "²⁷Al", "count": 1, "place_Å": "-2.52 -0.19 0.09", "from_the_nearest_atom_with_the_most_spin_Å": 2.61, "neighbours": "5 O at 1.84 to 2.06 Å", "spin_on_each_atom": {"HSE06": 0.205, "DD-PBE0": 0.208, "r²SCAN": 0.211, "PBEsol": 0.191}, "spin_in_its_sphere_in_HSE06": {"s": 0.058, "p": 0.05, "d": 0.014}, "isotropic_a_MHz": {"HSE06": 552, "DD-PBE0": 551, "r²SCAN": 553, "PBEsol": 552}, "axial_b_MHz": {"HSE06": 21.9, "DD-PBE0": 22.3, "r²SCAN": 22.6, "PBEsol": 19.5}, "principal_values_in_HSE06_MHz": [596, 531, 530], "axis_of_b_in_HSE06": "-0.69 0.08 0.71", "quadrupole_coupling_eQVzz/h_MHz": {"HSE06": -8.77, "DD-PBE0": -8.95, "r²SCAN": -8.93, "PBEsol": -7.99}, "η_in_HSE06": 0.61}, {"nucleus": "¹⁷O", "count": 1, "place_Å": "-3.34 -1.45 -1.31", "from_the_nearest_atom_with_the_most_spin_Å": 2.97, "neighbours": "4 Al at 1.80 to 2.06 Å", "spin_on_each_atom": {"HSE06": 0.065, "DD-PBE0": 0.065, "r²SCAN": 0.065, "PBEsol": 0.064}, "spin_in_its_sphere_in_HSE06": {"s": 0.009, "p": 0.036}, "isotropic_a_MHz": {"HSE06": -86.0, "DD-PBE0": -86.7, "r²SCAN": -88.4, "PBEsol": -84.6}, "core's_part_of_a_in_HSE06_MHz": 5.03, "axial_b_MHz": {"HSE06": -8.09, "DD-PBE0": -8.17, "r²SCAN": -8.26, "PBEsol": -7.71}, "principal_values_in_HSE06_MHz": [-102, -78.0, -77.7], "axis_of_b_in_HSE06": "0.84 0.46 0.28", "quadrupole_coupling_eQVzz/h_MHz": {"HSE06": 2.34, "DD-PBE0": 2.34, "r²SCAN": 2.22, "PBEsol": 2.18}, "η_in_HSE06": 0.95}, {"nucleus": "¹⁷O", "count": 1, "place_Å": "-1.57 -1.49 1.00", "from_the_nearest_atom_with_the_most_spin_Å": 2.45, "neighbours": "3 Al at 1.82 to 1.89 Å", "spin_on_each_atom": {"HSE06": 0.048, "DD-PBE0": 0.049, "r²SCAN": 0.049, "PBEsol": 0.047}, "spin_in_its_sphere_in_HSE06": {"s": 0.008, "p": 0.028}, "isotropic_a_MHz": {"HSE06": -77.6, "DD-PBE0": -78.0, "r²SCAN": -81.4, "PBEsol": -75.0}, "core's_part_of_a_in_HSE06_MHz": 3.62, "axial_b_MHz": {"HSE06": -6.15, "DD-PBE0": -6.25, "r²SCAN": -6.29, "PBEsol": -5.78}, "principal_values_in_HSE06_MHz": [-89.9, -71.5, -71.3], "axis_of_b_in_HSE06": "-0.02 -0.36 0.93", "quadrupole_coupling_eQVzz/h_MHz": {"HSE06": 3.1, "DD-PBE0": 3.12, "r²SCAN": 2.98, "PBEsol": 2.87}, "η_in_HSE06": 0.25}, {"nucleus": "¹⁷O", "count": 1, "place_Å": "0.74 0.01 -3.62", "from_the_nearest_atom_with_the_most_spin_Å": 2.98, "neighbours": "4 Al at 1.84 to 2.07 Å", "spin_on_each_atom": {"HSE06": 0.07, "DD-PBE0": 0.07, "r²SCAN": 0.071, "PBEsol": 0.07}, "spin_in_its_sphere_in_HSE06": {"s": 0.008, "p": 0.038}, "isotropic_a_MHz": {"HSE06": -70.7, "DD-PBE0": -71.4, "r²SCAN": -74.5, "PBEsol": -70.4}, "core's_part_of_a_in_HSE06_MHz": 5.95, "axial_b_MHz": {"HSE06": -8.66, "DD-PBE0": -8.74, "r²SCAN": -8.94, "PBEsol": -8.33}, "principal_values_in_HSE06_MHz": [-88.0, -62.2, -62.0], "axis_of_b_in_HSE06": "-0.54 -0.06 0.84", "quadrupole_coupling_eQVzz/h_MHz": {"HSE06": 3.13, "DD-PBE0": 3.16, "r²SCAN": 3.0, "PBEsol": 2.87}, "η_in_HSE06": 0.44}, {"nucleus": "²⁷Al", "count": 1, "role": "the one with the most spin in HSE06", "place_Å": "-0.39 -1.10 -1.11", "neighbours": "1 F at 1.89 Å and 2 O at 1.89 to 1.93 Å", "spin_on_each_atom": {"HSE06": 0.239, "DD-PBE0": 0.241, "r²SCAN": 0.244, "PBEsol": 0.229}, "spin_in_its_sphere_in_HSE06": {"s": 0.002, "p": 0.082, "d": 0.025}, "isotropic_a_MHz": {"r²SCAN": 34.0, "PBEsol": 10.1}, "axial_b_MHz": {"HSE06": 34.0, "DD-PBE0": 34.2, "r²SCAN": 34.0, "PBEsol": 32.6}, "principal_values_in_HSE06_MHz": [71.0, -35.3, -26.5], "axis_of_b_in_HSE06": "0.70 0.27 -0.66", "quadrupole_coupling_eQVzz/h_MHz": {"HSE06": 13.6, "DD-PBE0": 13.7, "r²SCAN": 13.3, "PBEsol": 12.8}, "η_in_HSE06": 0.25}], "agreement_between_methods": {"about": "Each is against HSE06. The overlap is 1 − Σ|s − s′|/Σ(|s| + |s′|) over all atoms, and is 1 where their spins are the same. The counts and the mean are over the shells above that have a principal value of 5 MHz or more in HSE06, and the mean is of the changes' sizes, in the principal value whose axis lies nearest to that of HSE06's largest.", "DD-PBE0": {"overlap_of_the_atoms'_spins": 0.99, "shells_with_the_same_sign_of_a": "7 of 7", "same_strongest_shell": true, "mean_change_in_the_largest_principal_value_percent": 2}, "r²SCAN": {"overlap_of_the_atoms'_spins": 0.98, "shells_with_the_same_sign_of_a": "7 of 7", "same_strongest_shell": true, "mean_change_in_the_largest_principal_value_percent": 12}, "PBEsol": {"overlap_of_the_atoms'_spins": 0.96, "shells_with_the_same_sign_of_a": "7 of 7", "same_strongest_shell": true, "mean_change_in_the_largest_principal_value_percent": 6}}, "host_crystal": {"space_group": "R-3c", "primitive_cell_Å": ["-4.7596 0.0000 0.0000", "2.3798 -4.1219 0.0000", "-2.3798 1.3740 4.3321"], "supercell_matrix": [[-2, -3, -1], [0, 2, -1], [3, 0, -1]], "nearest_image_Å": 12.7}, "run_times": ["a rough start in PBEsol or PBEsol+U, an HSE06 relaxation, and the couplings in HSE06 and then in the three other methods, in VASP (190 atoms): 3,110 s on 16 vCPUs (AMD EPYC)."]}